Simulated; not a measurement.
{"formula": "VNiRuIr", "space_group": "Pmmm", "property": "electric field gradients and quadrupole couplings", "method": {"name": "r²SCAN", "program": "our DFT code", "known_error": "These runs use's own PAW data, which differ from the ground state's."}, "notes": ["The gradients are for atoms at rest. Vzz is the tensor's principal value of largest size. A coupling is the size of eQVzz/h, for the isotope's tabulated quadrupole moment Q (Stone, IAEA, INDC(NDS)-0833, 2021).", "Spin–orbit coupling is left out, which can move the gradients at and beside Ir. In our tests it moved some heavy elements' by next to nothing, and Bi's in Bi₂Se₃ by over half."], "caution": "Some of these results are doubtful; see the notes after them.", "structure": {"cell": {"a": 3.544, "b": 3.754, "c": 3.826}, "sites": [["V", "1a", 0, 0, 0], ["Ni", "1g", 0, 0.5, 0.5], ["Ru", "1f", 0.5, 0.5, 0], ["Ir", "1d", 0.5, 0, 0.5]], "relaxed_in": "r²SCAN", "starting_structure": "a calculated one from the Alexandria database"}, "values": {"sites": {"V": {"Vzz_1e21_V_per_m2": -1.55, "asymmetry": 0.14, "isotope": "51V", "quadrupole_coupling_size_MHz": 1.95, "highest_NQR_line_MHz": 0.418}, "Ni": {"Vzz_1e21_V_per_m2": -0.71, "asymmetry": 0.51, "isotope": "61Ni", "quadrupole_coupling_size_MHz": 2.78, "highest_NQR_line_MHz": 1.45}, "Ru": {"Vzz_1e21_V_per_m2": 5.54, "asymmetry": 0.36, "isotope": "101Ru", "quadrupole_coupling_size_MHz": 61.7, "highest_NQR_line_MHz": 18.1}, "Ir": {"Vzz_1e21_V_per_m2": 12.3, "asymmetry": 0.18, "Vzz_axis": "along a", "isotope": "191Ir", "quadrupole_coupling_size_MHz": 242, "highest_NQR_line_MHz": 121}}}, "ground_state": {"method": "r²SCAN", "program": "our DFT code", "energy_above_hull_meV_per_atom": 0, "magnetic_order": "none"}, "notes_on_the_results": {"notes": ["By Löwdin's projections in our DFT code, Ir's d orbitals hold 7.93 electrons, and dxy + dx²−y² − (dxz + dyz)/2 − dz² is −0.05, with z along the axis of Vzz. These counts move charge from anions to cations, so they compare only between sites with like neighbours, and to about 0.03 electron. A positive imbalance makes Vzz more positive, but uneven p orbitals, which aren't counted, often outweigh it.", "The gradient at Ir is less sure than the known error says.", "The gradient at Ni is less sure than the known error says. In our repeats of gradients over 0.3 × 10²¹ V/m² that passed our other checks, our DFT code's and VASP's sizes differed by over a quarter at 17 of 48 sites of Ni, against 4% of the sites of most other elements.", "At V, Ni and Ru, a coarser mesh of k-points may change the gradient by up to a quarter, or by 0.04 × 10²¹ V/m² where it is small."]}, "run_times": {"this_property": ["Our DFT code, r²SCAN single point with electric field gradients (4 atoms, 19,404 k-points): 2.5 min on 4 vCPUs (Intel Xeon).", "Our DFT code, r²SCAN single point with electric field gradients on a coarser k-mesh as a check (4 atoms, 7,616 k-points): 48 s on 4 vCPUs (Intel Xeon).", "Our DFT code, r²SCAN single point (4 atoms, 4,056 k-points): 39 s on 4 vCPUs (AMD EPYC).", "Together these used 16 vCPU-minutes."]}}